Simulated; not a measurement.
{"formula": "FeRh9Ir2", "space_group": "P4/mmm", "property": "Mössbauer parameters", "of": {"nucleus": "193Ir"}, "method": {"name": "r²SCAN", "program": "our DFT code", "known_error": "In our tests its isomer shifts missed 7 measured ones by 0.12 mm/s on average, of a range of 2.5, but none was in an alloy."}, "notes": ["The parameters are for atoms at rest. They are calculated with harder PAW data than usual. Velocities are for the γ ray of 73 keV. The splitting has the sign of eQVzz, for the ground level's tabulated quadrupole moment Q of +751 mb (Stone, IAEA, INDC(NDS)-0833, 2021).", "The hyperfine field rests on the calculated magnetic order, leaves out its orbital and dipolar parts, which can be as large, and isn't given as a value. It has hardly been tested at this nucleus, and may be several times off.", "The isomer shift is against Ir metal, from the density at the nucleus by a straight line that is fitted to the measured shifts of 7 sites. So few sites make the known error itself unsure, and five of them are complex ions, which we calculated in salts of our own choice. We have compared this nucleus's splitting with measurement in only one oxide, where they agreed.", "Spin–orbit coupling is left out, which can move the gradients at and beside Ir. In our tests it moved some heavy elements' by next to nothing, and Bi's in Bi₂Se₃ by over half.", "The gradients are those of the magnetic state, whose order, uneven filling of the orbitals or slight distortion can give a site a gradient or an asymmetry that the structure's symmetry forbids.", "In our repeats, our DFT code's and VASP's largest splittings of this nucleus differed by over a quarter in 8 of 34 crystals.", "The remaining notes are on the crystal's structure and ground state.", "r²SCAN puts the magnetic metals Cr, Fe and Co too low in energy beside many of their compounds, so one that has been made can seem unstable, most of all where that element is among its competing phases.", "r²SCAN can give a metal moments that are too large, or that the real one lacks, and can choose the wrong order."], "caution": "Some of these results are doubtful; see the notes after them.", "structure": {"cell": {"a": 3.798, "c": 11.402}, "sites": [["Fe", "1a", 0, 0, 0], ["Rh", "1c", 0.5, 0.5, 0], ["Rh", "2e", 0, 0.5, 0.5], ["Rh", "2h", 0.5, 0.5, 0.3334], ["Rh", "4i", 0, 0.5, 0.1655], ["Ir", "2g", 0, 0, 0.332]], "relaxed_in": "r²SCAN", "starting_structure": "a calculated one from the Alexandria database"}, "values": {"sites": {"Ir": {"isomer_shift_mm_per_s": 0.7, "contact_hyperfine_field_T": null}}}, "ground_state": {"method": "r²SCAN", "program": "our DFT code", "energy_above_hull_meV_per_atom": 24, "magnetic_order": "antiferromagnetic"}, "notes_on_the_results": {"notes": ["At Ir, a coarser mesh of k-points changes the quadrupole splitting by 0.03 mm/s.", "So its gradient, in 10²¹ V/m², isn't given as a value: Vzz = −0.30 along c and η = 0.02.", "At Ir the calculation gives a contact hyperfine field of size 6.0 T.", "By Löwdin's projections, Ir's d orbitals hold 7.83 electrons, and dxy + dx²−y² − (dxz + dyz)/2 − dz² is +0.01, with z along the axis of Vzz. These counts move charge from anions to cations, so they compare only between sites with like neighbours, and to about 0.03 electron. A positive imbalance makes Vzz more positive, but uneven p orbitals, which aren't counted, often outweigh it."]}, "run_times": {"this_property": ["Our DFT code, r²SCAN single point with electric field gradients, 2 runs (24 atoms, spin-polarised, 800 eV cutoff): 5.4 min (270 k-points) and 29 min (576 k-points) on 16 vCPUs (AMD EPYC).", "Our DFT code, r²SCAN single point (24 atoms, 300 k-points, spin-polarised): 3.6 min on 16 vCPUs (Intel Xeon).", "Together these used 10 vCPU-hours."]}}